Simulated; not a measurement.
{"formula": "BaCuBSe3", "space_group": "C2/m", "property": "phonon spectrum", "method": {"name": "harmonic phonons by finite displacements in r²SCAN+rVV10", "program": "Our DFT code for the forces and phonopy 4.13 for the interpolation, with our own scripts for the force constants and sums", "known_error": "In our tests of r²SCAN, 11 of 136 crystals with a measured structure had an imaginary mode, and in 7 crystals whose lowest mode was at 20i to 73i cm⁻¹, VASP's lay within 9 cm⁻¹ of it."}, "notes": ["The force constants are from frozen waves at 6 distinct wavevectors, on a superlattice that is at least 13 Å across.", "The LO–TO splitting is from Born charges and ε∞ found by perturbation theory in our DFT code with r²SCAN.", "The optical frequencies at Γ are without the shift of the longitudinal modes.", "The zone's boundary is listed only where a wave doubles the cell.", "The dispersion's lines are in the reciprocal axes of the conventional cell, and run from Γ up to the wave that doubles the primitive cell. A point with * is interpolated, which is least sure for the lowest branches, and can make a real mode imaginary. At ζ = 0 the longitudinal modes have their shift for that direction.", "A negative frequency is an imaginary one.", "Wavevectors q are in the reciprocal axes of the conventional cell.", "The remaining notes are on the crystal's structure and ground state.", "r²SCAN+rVV10 puts Cu's and Ag's filled d levels too high, so such a compound's gap is typically 0.6 to 1.1 eV too narrow, and can close."], "caution": "Some of these results are doubtful; see the notes after them.", "values": {"has_imaginary_modes": true, "most_imaginary_frequency_cm-1": -19, "most_imaginary_at": "q = (0, 0, 1/2)", "highest_frequency_cm-1": 775, "optical_frequencies_at_gamma_cm-1": [-9, 35, 36, 41, 43, 55, 62, 66, 67, 68, 75, 83, 86, 89, 102, 102, 105, 145, 149, 151, 152, 182, 189, 257, 260, 290, 291, 372, 375, 674, 688, 746, 747], "highest_longitudinal_frequency_at_gamma_cm-1": 775, "frequencies_at_zone_boundary_cm-1": {"q = (0, 0, 1/2)": [-19, 20, 24, 26, 32, 43, 50, 50, 52, 66, 66, 70, 70, 79, 86, 86, 88, 102, 109, 115, 144, 147, 151, 153, 178, 185, 257, 260, 292, 294, 369, 379, 676, 685, 745, 752], "q = (1/2, 1/2, 1/2)": [15, 22, 46, 48, 53, 55, 57, 58, 63, 69, 70, 80, 82, 89, 91, 101, 103, 105, 106, 110, 143, 143, 160, 160, 180, 184, 249, 250, 290, 295, 368, 376, 680, 683, 740, 740], "q = (1/2, 1/2, 0)": [15, 21, 25, 35, 49, 55, 59, 61, 62, 68, 71, 77, 88, 90, 92, 97, 101, 103, 106, 111, 143, 144, 160, 162, 186, 189, 249, 251, 287, 293, 370, 374, 674, 693, 736, 747], "q = (1, 0, 1/2)": [17, 26, 38, 43, 47, 51, 58, 63, 66, 75, 79, 80, 83, 84, 89, 91, 94, 105, 106, 107, 145, 148, 154, 156, 176, 186, 252, 253, 292, 294, 380, 385, 660, 669, 752, 769], "q = (1, 0, 0)": [18, 22, 26, 43, 43, 47, 54, 56, 59, 72, 79, 80, 84, 85, 90, 93, 96, 102, 106, 113, 147, 147, 154, 157, 183, 192, 252, 253, 290, 291, 380, 386, 661, 670, 759, 763]}, "dispersion_cm-1": {"(ζ, 0, 0)": {"ζ = 0": [-9, 0, 0, 0, 35, 36, 41, 51, 55, 62, 66, 67, 68, 75, 86, 89, 97, 102, 105, 116, 145, 149, 152, 152, 182, 189, 257, 260, 290, 291, 372, 375, 674, 688, 746, 774], "ζ = 1/6*": [-12, 8, 14, 17, 34, 40, 42, 50, 56, 61, 67, 68, 69, 74, 86, 90, 97, 102, 105, 116, 145, 148, 152, 153, 182, 189, 257, 260, 290, 291, 373, 376, 673, 687, 747, 773], "ζ = 1/2*": [2, 24, 24, 33, 39, 47, 53, 58, 60, 62, 66, 72, 74, 78, 88, 90, 98, 103, 104, 115, 147, 147, 152, 156, 183, 190, 254, 257, 290, 291, 376, 380, 666, 681, 753, 768], "ζ = 1": [18, 22, 26, 43, 43, 47, 54, 56, 59, 72, 79, 80, 84, 85, 90, 93, 96, 102, 106, 113, 147, 147, 154, 157, 183, 192, 252, 253, 290, 291, 380, 386, 661, 670, 759, 763]}, "(0, ζ, 0)": {"ζ = 0": [-9, 0, 0, 0, 35, 36, 41, 43, 58, 63, 66, 67, 68, 75, 83, 86, 102, 102, 105, 112, 145, 149, 151, 152, 183, 189, 257, 260, 290, 291, 372, 375, 674, 710, 746, 747], "ζ = 1/3*": [-15, 19, 23, 41, 44, 45, 56, 62, 62, 63, 69, 71, 75, 85, 89, 92, 101, 103, 104, 114, 146, 147, 155, 156, 185, 189, 252, 254, 288, 292, 369, 373, 676, 705, 737, 742], "ζ = 1/2*": [-14, 22, 26, 42, 50, 54, 58, 63, 63, 72, 75, 79, 80, 87, 88, 98, 102, 103, 106, 113, 144, 146, 158, 160, 186, 190, 249, 250, 287, 293, 370, 374, 674, 698, 737, 741], "ζ = 1": [18, 22, 26, 43, 43, 47, 54, 56, 59, 72, 79, 80, 84, 85, 90, 93, 96, 102, 106, 113, 147, 147, 154, 157, 183, 192, 252, 253, 290, 291, 380, 386, 661, 670, 759, 763]}, "(0, 0, ζ)": {"ζ = 0": [-9, 0, 0, 0, 35, 36, 41, 45, 55, 62, 66, 67, 72, 75, 84, 86, 89, 102, 105, 121, 145, 149, 152, 153, 182, 189, 258, 260, 291, 293, 372, 375, 674, 688, 746, 748], "ζ = 1/4*": [-16, 12, 19, 31, 37, 42, 43, 44, 54, 58, 65, 69, 73, 76, 84, 87, 88, 104, 106, 118, 145, 148, 152, 153, 180, 187, 257, 260, 291, 293, 370, 377, 675, 687, 745, 750], "ζ = 1/2": [-19, 20, 24, 26, 32, 43, 50, 50, 52, 66, 66, 70, 70, 79, 86, 86, 88, 102, 109, 115, 144, 147, 151, 153, 178, 185, 257, 260, 292, 294, 369, 379, 676, 685, 745, 752]}}, "density_of_states": {"bin_width_cm-1": 40, "percent_of_modes": [9, 25, 21, 11, 6, 0, 6, 6, 0, 6, 0, 0, 0, 0, 0, 0, 3, 2, 5, 1], "percent_imaginary": 0.5}, "mean_frequency_cm-1": null, "zero_point_energy_meV_per_atom": null, "vibrational_entropy_J_per_K_mol_atoms": null, "isochoric_heat_capacity_J_per_K_mol_atoms": null}, "structure": {"cell": {"a": 11.846, "b": 6.871, "c": 8.012, "beta": 116.93}, "sites": [["Ba", "4i", 0.2052, 0, 0.7241], ["Cu", "4g", 0, 0.1913, 0], ["B", "4i", 0.4546, 0, 0.2543], ["Se", "4i", 0.2742, 0, 0.1712], ["Se", "8j", 0.053, 0.255, 0.3061]], "relaxed_in": "r²SCAN+rVV10", "starting_structure": "a calculated one from the Alexandria database"}, "ground_state": {"method": "r²SCAN+rVV10", "program": "our DFT code", "energy_above_hull_meV_per_atom": 83, "magnetic_order": "none"}, "notes_on_the_results": {"notes": ["There are imaginary modes at 2 of the 6 wavevectors that were calculated. The lowest calculated mode is 19i cm⁻¹ at q = (0, 0, 1/2). It has 37% of its kinetic energy on Cu, 35% on Se and 26% on Ba. Cu moves furthest. So the crystal would probably distort at 0 K, unless zero-point motion prevents it. Heat can make such a structure stable, which harmonic phonons can't show.", "The sums over the modes don't count as values, since they need every mode to be real. With every imaginary mode, which is 0.5% of all, taken as a real one of the same size, the sums over the zone give a mean frequency of 195 cm⁻¹, a zero-point energy of 36.3 meV per atom, and at 298 K an entropy of 39.7 and a heat capacity of 22.3 J/(K·mol of atoms). The lowest gap in the spectrum runs from 122 to 143 cm⁻¹."]}, "run_times": {"this_property": ["Our DFT code, r²SCAN+rVV10 single point, 92 runs: from 9 s (12 atoms, 192 k-points) to 2.5 min (24 atoms, 96 k-points) on 16 vCPUs, summing to 88 min.", "Our DFT code, r²SCAN DFPT permittivity and Born charges with their ground state (12 atoms, 80 k-points, 336-point k-mesh for the density and further k-points of its own for the field's response): 2.8 min on 16 vCPUs (Intel Xeon).", "phonopy, phonon spectrum and thermal properties from given force constants (12 atoms): 3 s on 4 vCPUs (AMD EPYC).", "phonopy, phonon density of states from given force constants (12 atoms): 2 s on 4 vCPUs (AMD EPYC).", "phonopy, phonon dispersion from given force constants (12 atoms): 2 s on 4 vCPUs (AMD EPYC).", "Together these used 24 vCPU-hours."]}}